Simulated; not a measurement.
{"formula": "Bi2S3", "space_group": "C2/m", "property": "dielectric response", "method": {"name": "r²SCAN perturbation theory for the field, and r²SCAN+rVV10 finite displacements for the vibrations, at 0 K", "program": "dft", "known_error": "In our tests of r²SCAN on salts of Pb or Bi, without spin–orbit coupling, the static permittivity was typically 17% from the measured one and up to 68% (12 crystals), and the electronic permittivity was typically 26% too low where it was over 10 (6 crystals)."}, "notes": ["The indices and the reflectance, at normal incidence, hold well below the gap and above the vibrations, and the polarisability is by Clausius and Mossotti's relation. A single permittivity is a mean over directions, and the single index and the reflectance follow from the mean electronic permittivity. The principal indices are listed lowest first, and the birefringence is their spread.", "Tensors have x along a and y in the plane of a and b, and a Born tensor is that of the atom at its site's listed position, with a row for each direction of the field. An element's sites are numbered in the structure's order.", "The listed frequencies are harmonic, at Γ and transverse, with each degenerate set given once. Stability away from Γ wasn't calculated.", "The remaining notes are on the crystal's structure and ground state.", "Without spin–orbit coupling, the gap in r²SCAN+rVV10 of a compound of Pb, Bi or Po can be far wider than the real one, as it is in PbTe and Bi₂Te₃.", "With spin–orbit coupling a gap in r²SCAN+rVV10 is usually too narrow, so it needn't be nearer the real one than the gap without."], "caution": "Some of these results are doubtful; see the notes after them.", "structure": {"cell": {"a": 14.518, "b": 3.976, "c": 9.397, "beta": 95.62}, "sites": [["Bi", "4i", 0.1207, 0, 0.4892], ["Bi", "4i", 0.3171, 0, 0.8707], ["S", "4i", 0.135, 0, 0.9416], ["S", "4i", 0.2623, 0, 0.3412], ["S", "4i", 0.4606, 0, 0.6766]], "relaxed_in": "r²SCAN+rVV10", "starting_structure": "a guess, made by putting other elements into a known structure and scaling its cell"}, "values": {"static_permittivity": 47.6, "electronic_permittivity": 10.5, "ionic_permittivity": 37.1, "refractive_index": 3.24, "principal_refractive_indices": [2.782, 3.367, 3.531], "birefringence": 0.749, "reflectance_below_the_gap": 0.279, "electronic_polarisability_Å3_per_formula_unit": 24.5, "static_permittivity_tensor": [[19.3, 0, -11.4], [0, 72.7, 0], [-11.4, 0, 50.9]], "electronic_permittivity_tensor": [[8.46, 0, -1.44], [0, 12.5, 0], [-1.44, 0, 10.6]], "born_charges_e": [{"site": "Bi1", "mean": 4.5, "tensor": [[3.82, 0, -0.08], [0, 6.35, 0], [0.6, 0, 3.32]]}, {"site": "Bi2", "mean": 4.72, "tensor": [[2.45, 0, -1.43], [0, 5.78, 0], [-2.13, 0, 5.93]]}, {"site": "S1", "mean": -2.78, "tensor": [[-1.5, 0, 0.62], [0, -3.87, 0], [1.31, 0, -2.97]]}, {"site": "S2", "mean": -3.22, "tensor": [[-2.16, 0, -0.03], [0, -4.19, 0], [-0.94, 0, -3.3]]}, {"site": "S3", "mean": -3.21, "tensor": [[-2.61, 0, 0.91], [0, -4.06, 0], [1.17, 0, -2.97]]}], "infrared_active_frequencies_cm-1": [43, 44, 71, 108, 130, 181, 185, 222, 223, 233, 265, 288], "permittivity_that_each_adds": [2.24, 1.29, 6.26, 18.6, 7.06, 0.05, 0.8, 0.16, 0.11, 0.45, 0.07, 0.07], "other_optical_frequencies_cm-1": [31, 41, 59, 59, 89, 98, 130, 156, 201, 211, 223, 226, 259, 267, 274], "highest_polar_longitudinal_frequency_cm-1": 295}, "measured": ["Measured on Bi2S3 (orthorhombic, Pnma): electronic permittivity 10.9.", "Measured on Bi2S3 (Pnma): static permittivity 100 (single crystal)."], "ground_state": {"method": "r²SCAN+rVV10", "program": "dft", "energy_above_hull_meV_per_atom": 60, "magnetic_order": "none"}, "notes_on_the_results": {"notes": ["Light that passes straight through the layers has indices of 3.270 and 3.531, which differ by 0.261.", "For a field straight across the layers the static permittivity is 17.4. Of the 37.1 that the ions add to the mean permittivity, 18.6 comes from the vibration at 108 cm⁻¹ (kinetic energy 82% S and 18% Bi), 7.06 from that at 130 cm⁻¹ (77% S and 23% Bi) and 6.26 from that at 71 cm⁻¹ (79% Bi and 21% S). The lowest vibration that adds 0.1 or more is at 43 cm⁻¹ (91% Bi), and adds 2.24. The polar vibrations' mean frequency, weighted by what each adds and taken over inverse squares, is 85 cm⁻¹.", "The lowest optical vibration's kinetic energy is 97% Bi, and the highest one's 89% S and 11% Bi.", "With so narrow a gap the electronic permittivity can be far off.", "The structure's symmetry forbids piezoelectricity.", "The remaining notes are on the crystal's structure and ground state.", "The crystal's relaxation moved far from the starting structure.", "The crystal lies 60 meV per atom above another structure of this formula, a measured one (COD 9003474) in space group Pnma."]}, "run_times": {"this_property": ["r²SCAN+rVV10 finite-difference Γ-point phonons with their ground state (10 atoms, 60 k-points): 95 s on 16 vCPUs (Intel Xeon).", "r²SCAN DFPT permittivity and Born charges with their ground state (10 atoms, 60 k-points, 225-point k-mesh for the density and further k-points of its own for the field's response): 66 s on 16 vCPUs (AMD EPYC).", "Together these used 43 vCPU-minutes."]}}